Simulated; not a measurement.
{"formula": "Ti2Nb5Ru", "space_group": "Pbam", "property": "orbital make-up of the electronic states", "method": {"name": "r²SCAN, with Löwdin's projections of the states", "program": "our DFT code", "known_error": "In our tests on 61 crystals, our DFT code and VASP agreed within 0.05 eV on a centre and 1 point on a share nine times in ten, but another choice of orbitals often changes a share by 10 to 60% of itself, and typically moves a centre by 0.1 eV, or by 0.3 for an early metal's d and 0.7 for a metal's p."}, "notes": ["Our DFT code projects the states on free atoms' orbitals, made orthogonal by Löwdin's method, and our own script averages over energy, so counts and shares are approximate.", "A shell's centre is the mean energy of the middle 80% of its filled states, over all its element's atoms, and its marks are the means around their 10% and 90% points. Its count includes its share of the bonds, so a formally empty shell has one too.", "Energies are from the Fermi level, and states are counted down to −12 eV, or −17 for Ti 3d and Nb 4d. A shell may have gaps between its marks, so its centre is a mean and needn't be a level. Weight in a distant band can pull a mark far out, and the centre too.", "Densities of states are of both spins, and are converged to about 5%, except beside narrow peaks and in dips. Those at the Fermi level are averaged over about 0.1 eV, so beside a steep edge they take in its tail.", "The rest of the states lies in shells that aren't named, such as most elements' outer s, or in no orbital, as between the atoms. Most metals' empty p shells aren't projected on, so their neighbours' counts and shares take in part of that weight."], "structure": {"cell": {"a": 6.516, "b": 13.052, "c": 3.204}, "sites": [["Ti", "4g", 0.222, 0.3827, 0], ["Nb", "2b", 0, 0, 0.5], ["Nb", "4g", 0.2413, 0.1238, 0], ["Nb", "4h", 0.0232, 0.7512, 0.5], ["Ru", "2d", 0, 0.5, 0.5]], "relaxed_in": "r²SCAN", "starting_structure": "a calculated one from the Alexandria database"}, "values": {"filled_shells": {"Ti 3d": {"electrons_per_atom": 2.8, "centre_eV": -1.52, "lower_mark_eV": -3.4, "upper_mark_eV": -0.2}, "Nb 4d": {"electrons_per_atom": 4.3, "centre_eV": -1.81, "lower_mark_eV": -3.5, "upper_mark_eV": -0.4}, "Ru 4d": {"electrons_per_atom": 7.3, "centre_eV": -2.68, "lower_mark_eV": -3.8, "upper_mark_eV": -1.2}}, "states_at_the_fermi_level_per_eV_per_atom": 1.2, "mean_states_per_eV_per_atom_in_ranges_from_the_fermi_level": {"−1.5 to 0 eV": 1.24, "−0.3 to 0 eV": 1.22, "0 to 0.3 eV": 1.09, "0 to 1.5 eV": 0.76}, "shares_at_the_fermi_level_percent": {"Nb 4d": 50, "Ti 3d": 31, "Ru 4d": 4, "the rest": 15}, "states_at_the_fermi_level_per_eV_per_atom_of_its_element": {"Ti 3d": 1.49, "Nb 4d": 0.96, "Ru 4d": 0.38}}, "ground_state": {"method": "r²SCAN", "program": "our DFT code", "energy_above_hull_meV_per_atom": 73, "magnetic_order": "none"}, "notes_on_the_results": {"notes": ["Within 1.5 eV of the Fermi level the density of states, per eV and atom and averaged over about 0.1 eV, is highest (1.41) at −1.10 eV. Within 1.5 eV of the Fermi level it is lowest (0.56) at +0.95 eV."]}, "run_times": {"this_property": ["Our DFT code, r²SCAN single point with density of states (16 atoms, 198 k-points, 1,000-point k-mesh for the density of states): 25 s on 16 vCPUs (AMD EPYC)."]}}